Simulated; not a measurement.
{"formula": "C33H34BLiN2O6", "space_group": "P1", "property": "band gap", "method": {"name": "HSE06, without phonons or spin–orbit coupling, but for the values that name the coupling", "program": "dft"}, "notes": ["Coordinates of k are in the reciprocal axes of the conventional cell."], "values": {"band_gap_eV": 4.58, "gap_type": "direct", "valence_top_at": "zone-boundary point k = (0, 0.5, 0)", "conduction_bottom_at": "zone-boundary point k = (0, 0.5, 0)", "least_direct_gap_eV": 4.58, "band_gap_with_spin_orbit_eV": 4.58}, "structure": {"cell": {"a": 6.158, "b": 11.182, "c": 11.245, "alpha": 112.15, "beta": 98.56, "gamma": 94.01}, "sites": [["Li", "1a", 0.0008, 0.0046, -0.0051], ["B", "1a", 0.3647, 0.9485, 0.1723], ["C", "1a", 0.0266, 0.0107, 0.5839], ["C", "1a", 0.0194, 0.4308, 0.1713], ["C", "1a", 0.0167, 0.462, 0.7269], ["C", "1a", 0.0407, 0.7928, 0.0859], ["C", "1a", 0.0342, 0.679, 0.9592], ["C", "1a", 0.1112, 0.8578, 0.337], ["C", "1a", 0.1834, 0.7801, 0.2074], ["C", "1a", 0.1962, 0.6421, 0.1983], ["C", "1a", 0.2304, 0.9651, 0.5718], ["C", "1a", 0.2255, 0.3917, 0.1953], ["C", "1a", 0.2106, 0.5498, 0.785], ["C", "1a", 0.2198, 0.6581, 0.9002], ["C", "1a", 0.2715, 0.8898, 0.4499], ["C", "1a", 0.2995, 0.1624, 0.3871], ["C", "1a", 0.3683, 0.3041, 0.8733], ["C", "1a", 0.3858, 0.1046, 0.9117], ["C", "1a", 0.4019, 0.6019, 0.2205], ["C", "1a", 0.4163, 0.4779, 0.2199], ["C", "1a", 0.391, 0.2886, 0.4729], ["C", "1a", 0.4064, 0.0941, 0.2863], ["C", "1a", 0.5918, 0.7043, 0.5969], ["C", "1a", 0.5993, 0.1579, 0.2739], ["C", "1a", 0.5886, 0.348, 0.4606], ["C", "1a", 0.6757, 0.0749, 0.1555], ["C", "1a", 0.6934, 0.1869, 0.839], ["C", "1a", 0.696, 0.2828, 0.3596], ["C", "1a", 0.8644, 0.9773, 0.4725], ["C", "1a", 0.8306, 0.4837, 0.7844], ["C", "1a", 0.8397, 0.5917, 0.8996], ["C", "1a", 0.9054, 0.9, 0.3495], ["C", "1a", 0.9301, 0.8189, 0.7448], ["C", "1a", 0.9581, 0.6615, 0.53], ["C", "1a", 1.0048, 0.5555, 0.1743], ["O", "1a", 0.1462, 0.91, 0.086], ["O", "1a", 0.2008, 0.1041, 0.9418], ["O", "1a", 0.3956, 0.8395, 0.211], ["O", "1a", 0.5513, 0.9601, 0.0984], ["O", "1a", 0.8274, 0.8822, 0.8288], ["O", "1a", 0.8293, 0.108, 0.1112], ["N", "1a", 0.4814, 0.1971, 0.8805], ["N", "1a", 0.8324, 0.7286, 0.6285], ["H", "1a", 0.0083, 0.3775, 0.6368], ["H", "1a", 0.1123, 0.8329, 0.7601], ["H", "1a", 0.1341, 0.6943, 0.5695], ["H", "1a", 0.1457, 0.1194, 0.3994], ["H", "1a", 0.2354, 0.2948, 0.1937], ["H", "1a", 0.2179, 0.3046, 0.9132], ["H", "1a", 0.3584, 0.9893, 0.6579], ["H", "1a", 0.3267, 0.2932, 0.7713], ["H", "1a", 0.307, 0.3423, 0.5508], ["H", "1a", 0.3567, 0.5337, 0.7407], ["H", "1a", 0.3699, 0.7278, 0.9443], ["H", "1a", 0.4311, 0.8563, 0.44], ["H", "1a", 0.4882, 0.0271, 0.9084], ["H", "1a", 0.4756, 0.3966, 0.9297], ["H", "1a", 0.5274, 0.6479, 0.6482], ["H", "1a", 0.5499, 0.6696, 0.2396], ["H", "1a", 0.5381, 0.6508, 0.4918], ["H", "1a", 0.5777, 0.4488, 0.2391], ["H", "1a", 0.5255, 0.7968, 0.6279], ["H", "1a", 0.6564, 0.4455, 0.5301], ["H", "1a", 0.6738, 0.181, 0.7383], ["H", "1a", 0.7055, 0.0131, 0.4791], ["H", "1a", 0.8128, 0.2724, 0.9021], ["H", "1a", 0.6785, 0.4162, 0.7389], ["H", "1a", 0.6939, 0.6092, 0.9443], ["H", "1a", 0.7565, 0.0999, 0.8437], ["H", "1a", 0.774, 0.8759, 0.2655], ["H", "1a", 0.8489, 0.3266, 0.3466], ["H", "1a", 0.843, 0.5853, 0.1572], ["H", "1a", 0.8706, 0.3625, 0.1497], ["H", "1a", 0.9275, 0.5562, 0.5016], ["H", "1a", 0.8699, 0.805, 0.0988], ["H", "1a", 0.9143, 0.6837, 0.4435], ["H", "1a", 0.996, 0.0707, 0.6795]], "relaxed_in": "r²SCAN+rVV10", "starting_structure": "a measured one from the Crystallography Open Database"}, "ground_state": {"method": "r²SCAN+rVV10", "program": "dft", "energy_above_hull_meV_per_atom": 174, "band_gap_eV": 3.74, "magnetic_order": "none"}, "notes_on_the_results": {"notes": ["The valence bands are as high at the zone-boundary point k = (0.5, 0.5, −0.5), to within 0.01 eV.", "Spin–orbit coupling doesn't change the gap in r²SCAN on this structure, and so is taken not to change HSE06's."], "on_the_method": {"known_error": "In our tests on crystals other than halides to which it gave 4 to 6 eV, HSE06 missed 14 measured band gaps by 0.4 eV on average, nearly always too narrow, and 28 edges of absorption by as much, either way."}}, "run_times": {"this_property": ["HSE06 single point with band energies (77 atoms, 12 k-points, bands at 6 k-points): 57 s on 32 vCPUs (AMD EPYC).", "r²SCAN single point, 2 runs (77 atoms): 17 s (16 k-points) and 54 s (60 k-points) on 16 vCPUs (AMD EPYC).", "r²SCAN single point with band energies, 3 runs (77 atoms, 16 k-points): from 23 s (bands at 15 k-points) to 78 s (bands at 82 k-points) on 16 vCPUs (AMD EPYC), summing to 2.6 min.", "r²SCAN+SOC single point with band energies (77 atoms, 16 k-points, with a search for the band edges over many further k-points): 4.2 min on 16 vCPUs (AMD EPYC).", "Together these used 2.6 vCPU-hours.", "Of these, the runs added for a study of the band edges with spin–orbit coupling (methods run: r²SCAN, r²SCAN+SOC) used 2.1 vCPU-hours.", "A calculation may also rest on runs that weren't added for it."]}}